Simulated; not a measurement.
{"formula": "CoGaRhO4", "space_group": "P4_122", "property": "magnetic ground state among collinear orders", "method": {"name": "r²SCAN+U (U = 2.3 eV on Co)", "program": "dft", "known_error": "On oxides and halides with a U in our tests, it told rightly whether a magnet has a net moment or is an antiferromagnet in 158 of 184, missed measured ordered moments by 0.3 μB on average, and gave an order to 10 of 11 that really have none. Its competing phases and elements may have used any of our builds. Put on one zero, their energies agreed within 0.13 meV per atom in nine of ten, but about one magnetic run in fifty ended in another state."}, "notes": ["The moments are spins alone, and a site's is that within a sphere whose radius is about 0.4 of its atom's shortest bond.", "A label such as O1 counts that element's sites, in the structure's order.", "In our tests on oxides, the gap in r²SCAN with a U missed measured ones by 0.5 eV on average, and was about as often too wide as too narrow."], "caution": "Some of these results are doubtful; see the notes after them.", "values": {"magnetic_order": "antiferromagnetic", "kind_of_order_is_decided_in_this_method": true, "net_moment_μB_per_formula_unit": 0.0, "site_moments_μB": {"Co": [2.6, -2.6], "O1": [0.06, -0.06], "O2": [0.03, -0.03]}, "list_of_orders": [{"order": "the ground state's order (spins opposed in none of the Co–Co pairs at 2.93 Å, none at 5.10 Å and all at 5.18 Å)", "energy_meV_per_magnetic_atom": -2.3}, {"order": "spins opposed in none of the Co–Co pairs at 2.93 Å, none at 5.10 Å and half at 5.18 Å", "energy_meV_per_magnetic_atom": -1.4}, {"order": "spins opposed in half of the Co–Co pairs at 2.93 Å, all at 5.10 Å and half at 5.18 Å", "energy_meV_per_magnetic_atom": -0.4}, {"order": "parallel spins", "energy_meV_per_magnetic_atom": 0}, {"order": "spins opposed in all of the Co–Co pairs at 2.93 Å, none at 5.10 Å and none at 5.18 Å", "energy_meV_per_magnetic_atom": 1.5}]}, "structure": {"cell": {"a": 5.941, "c": 8.427}, "sites": [["Co", "4a", 0, 0.2416, 0], ["Ga", "4c", 0.2531, 0.2531, 0.375], ["Rh", "4b", 0.5, 0.2456, 0], ["O", "8d", 0.004, 0.2554, 0.7509], ["O", "8d", 0.2539, 0.4901, 0.993]], "relaxed_in": "r²SCAN+U (U = 2.3 eV on Co)", "starting_structure": "a calculated one from the Open Quantum Materials Database"}, "ground_state": {"method": "r²SCAN+U", "program": "dft", "energy_above_hull_meV_per_atom": 33}, "notes_on_the_results": {"notes": ["By their coarse meshes of k-points, the list's energies can be several meV off.", "Spins are parallel out to 5.10 Å, and opposed in all of the Co–Co pairs at 5.18 Å and in all at 5.21 Å. The spins form (110) layers 2.2 Å apart, two up and two down.", "This is the lowest state found from nine collinear starts. The list's distances and energies, per Co, are from rougher runs with fewer k-points, on the structure relaxed from parallel spins. With the full k-points, and relaxed only where that promised a gain, this state lies 2.3 meV per Co below parallel spins. Relaxing this order promised next to no gain, so its structure is the one to which the parallel start relaxed. The list leaves out further states, from +2.1 up.", "The electrons with a U may settle in several states, and this is the lowest that a search found in this cell."]}}